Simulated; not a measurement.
{"material": "amorphous W₆₇N₃₃", "nominal_atomic_percent": {"N": 33.0, "W": 67.0}, "how_its_cells_were_made": "The learned potential PET-MAD-S 1.6 cooled 6 melts of about 100 atoms (starting temperature 4100 to 4500 K) at 91 to 99 K/ps, with its pressure corrected to DFT's, to 45% of their starting temperature, and then to 300 K in a few ps. VASP, in r²SCAN at one k-point, without spin, then relaxed each glass's atoms and volume at 0 K. Springs keep nitrogen atoms from pairing while a cell is hot, so a real melt might lose that nitrogen as gas. So fast a quench leaves more disorder than a real glass has, and the composition may really crystallise or unmix.", "cell": "Number 2 of 6. One cell's values scatter about the glass's.", "atoms_in_the_cell": {"N": 34, "W": 69}, "structure": {"method": "A learned potential's quench, relaxed in r²SCAN by VASP.", "cubic_cell_side_angstrom": 11.15, "positions_angstrom": {"N": [[8.3, 3.16, 7.99], [5.06, 8.8, 3.86], [6.66, 5.77, 10.31], [1.95, 3.61, 4.58], [0.32, 10.06, 3.06], [6.17, 2.94, 3.56], [0.77, 9.65, 0.07], [4.72, 3.96, 0.78], [6.91, 10.45, 2.24], [4.04, 9.63, 1.66], [10.98, 1.82, 0.53], [2.55, 2.38, 7.05], [3.24, 0.28, 5.52], [0.53, 4.97, 7.51], [5.06, 8.26, 10.46], [0.14, 1.76, 5.45], [2.72, 6.57, 10.29], [0.43, 8.06, 9.24], [3.86, 1.28, 3.43], [7.45, 7.92, 4.23], [5.35, 5.81, 4.99], [8.96, 10.06, 4.31], [2.06, 3.37, 1.05], [3.16, 5.49, 7.55], [0.97, 10.15, 6.2], [5.74, 4.4, 7.83], [6.67, 7.68, 1.42], [9.52, 9.56, 0.9], [0.62, 5.54, 3.15], [6.03, 10.78, 7.85], [2.32, 6.86, 4.73], [4.01, 6.64, 2.19], [5.7, 1.98, 6.27], [4.75, 2.18, 8.99]], "W": [[7.79, 4.22, 3.21], [5.82, 5.76, 1.03], [5.12, 0.11, 6.13], [7.28, 1.37, 7.56], [8.58, 10.55, 6.4], [7.66, 5.22, 8.49], [6.05, 9.58, 0.55], [2.63, 1.55, 1.96], [1.94, 9.7, 1.79], [8.22, 11.12, 0.51], [1.77, 5.22, 9.17], [5.77, 1.16, 10.41], [6.44, 2.95, 1.29], [1.14, 2.46, 8.52], [6.37, 7.54, 9.21], [10.46, 8.37, 2.36], [5.74, 6.95, 3.41], [3.89, 7.98, 5.29], [2.04, 1.63, 4.59], [9.87, 2.55, 3.99], [8.5, 0.42, 3.06], [10.07, 6.62, 9.76], [4.71, 9.85, 9.16], [5.59, 3.95, 9.98], [0.4, 3.8, 5.85], [0.35, 11.14, 7.97], [8.46, 8.01, 0.26], [8.44, 4.98, 0.11], [3.74, 3.63, 7.92], [8.63, 8.16, 8.02], [8.24, 6.79, 2.63], [7.25, 1.73, 4.79], [10.15, 5.5, 4.22], [3.14, 0.85, 8.64], [5.32, 6.25, 7.09], [1.03, 3.64, 2.8], [6.27, 8.81, 6.96], [3.73, 11.09, 0.22], [3.72, 10.29, 3.77], [3.42, 7.55, 8.19], [9.4, 8.11, 4.96], [2.85, 9.82, 6.78], [10.31, 9.63, 9.99], [3.21, 2.8, 10.58], [6.68, 9.96, 4.4], [1.98, 9.52, 9.49], [9.96, 1.81, 6.99], [1.97, 6.87, 2.74], [9.96, 6.11, 6.83], [10.69, 5.88, 1.39], [10.02, 1.25, 9.92], [5.93, 3.91, 5.68], [3.06, 5.25, 0.7], [0.19, 0.84, 2.34], [10.72, 10.99, 4.99], [3.63, 7.84, 0.55], [7.52, 10.33, 9.21], [0.34, 3.72, 11.02], [7.93, 2.61, 9.98], [1.55, 6.48, 6.49], [8.52, 3.85, 6.08], [0.11, 8.58, 7.3], [9.31, 2.71, 1.35], [1.03, 7.55, 0.03], [5.58, 0.86, 2.41], [10.11, 4.09, 8.63], [1.34, 8.85, 4.51], [7.48, 6.29, 5.55], [1.26, 0.56, 10.74]]}}, "density": {"method": "The volume that VASP's r²SCAN gave after the learned potential's quench.", "known_error": "Against 31 measured amorphous metals it was 3% high on average, and its root-mean-square error in a change was 9%.", "g_per_cm3": 15.8}, "resistivity": {"method": "Calculated by the Kubo–Greenwood formula, in r²SCAN without spin, by our plane-wave PAW DFT code, at 500 eV on a shifted 3×3×3 mesh. The formula's delta function is broadened to a half-width of 0.1 eV at 1/e of its height. The conductivity is averaged over the axes. The structure is VASP's relaxed one, with no thermal motion, so the temperature enters only by the Fermi function. Spin–orbit coupling, localisation beyond the cell, and a real sample's impurities, voids and surfaces are left out.", "known_error": "It narrowly missed our bar on 93 measured amorphous metals with under 40% of Mn, Fe and Co. It was about 10% low on average, and the root-mean-square error of the logarithm was 26% (32% among films), against 53% for one constant. By a split made afterwards, the 71 that are based on transition metals give 21% against 28%, with 83% of clearly different pairs in the right order, where our bar is 85%. All ten that measure over 300 µΩ cm came out at 0.4 to 0.7 of that. Only one of the 93 held nitrogen, and none was a boride or phosphide of an early transition metal.", "cautions": ["Some of these results are doubtful; see the notes after them."], "at_300_k_microohm_cm": 199.0, "at_other_broadenings_microohm_cm": {"0.05 eV": 215.0, "0.2 eV": 195.0, "0.4 eV": 189.0}, "notes_on_the_results": {"cautions": ["In this cell, the program found no broadening at which the conductivity is level at 300 K.", "Among the checked alloys that were calculated at 100 to 200 µΩ cm, one constant did as well as this method (22%), so a small difference from another such alloy may not be real."]}}, "density_of_states": {"method": "Our sums over the same levels, in r²SCAN without spin, by our plane-wave PAW DFT code, each broadened by exp(−x²/s²) with s = 0.15 eV, and counting both spins.", "known_error": "It wasn't checked against measurements. A measured Sommerfeld coefficient is larger than the bare one, by the electrons' coupling to vibrations and spins.", "at_the_fermi_level_per_ev_and_atom": 0.44}, "run_times": ["r²SCAN ground state and Kubo–Greenwood sums in our DFT code (103 atoms): 184 s on 16 vCPUs (AMD EPYC)."]}